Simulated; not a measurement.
{"formula": "LuO(IO3)", "space_group": "Pca2_1", "property": "electric field gradients and quadrupole couplings", "method": {"name": "r²SCAN+rVV10", "program": "dft", "known_error": "In our tests on 74 crystals, 83 quadrupole couplings of various elements lay typically 10% from the measured ones, and within 25% four times in five, though small ones can be far off."}, "notes": ["The gradients are for atoms at rest. Vzz is the tensor's principal value of largest size. A coupling is the size of eQVzz/h, for the isotope's tabulated quadrupole moment Q (Stone, IAEA, INDC(NDS)-0833, 2021). A site's number counts its element's sites in the structure's order.", "Spin–orbit coupling is left out, which can move the gradients at and beside Lu and I. In our tests it moved some heavy elements' by next to nothing, and Bi's in Bi₂Se₃ by over half.", "The remaining notes are on the crystal's structure and ground state.", "The gap in r²SCAN+rVV10 is typically 20 to 30% too narrow, by our tests.", "With spin–orbit coupling a gap in r²SCAN+rVV10 is usually too narrow, so it needn't be nearer the real one than the gap without."], "caution": "The crystal's structure or ground state is in some doubt; see the notes after the results.", "structure": {"cell": {"a": 5.524, "b": 10.749, "c": 5.407}, "sites": [["Lu", "4a", 0.0183, 0.0963, 0], ["I", "4a", 0.0099, 0.3562, 0.4753], ["O", "4a", 0.1194, 0.72, 0.6968], ["O", "4a", 0.1274, 0.2093, 0.5967], ["O", "4a", 0.2309, 0.4306, 0.8208], ["O", "4a", 0.2446, 0.9861, 0.2502]], "relaxed_in": "r²SCAN+rVV10", "starting_structure": "a guess, made by putting other elements into another crystal's structure, and relaxing or resizing it with learned potentials"}, "values": {"sites": {"Lu": {"Vzz_1e21_V_per_m2": 19.1, "asymmetry": 0.29, "isotope": "175Lu", "quadrupole_coupling_size_MHz": 1613, "highest_NQR_line_MHz": 343}, "I": {"Vzz_1e21_V_per_m2": -58.0, "asymmetry": 0.17, "Vzz_axis": "at 55° to its shortest bond (to O)", "isotope": "127I", "quadrupole_coupling_size_MHz": 964, "highest_NQR_line_MHz": 288}, "O1": {"Vzz_1e21_V_per_m2": 13.6, "asymmetry": 0.16, "isotope": "17O", "quadrupole_coupling_size_MHz": 8.45, "highest_NQR_line_MHz": 2.52}, "O2": {"Vzz_1e21_V_per_m2": 15.0, "asymmetry": 0.29, "isotope": "17O", "quadrupole_coupling_size_MHz": 9.31, "highest_NQR_line_MHz": 2.75}, "O3": {"Vzz_1e21_V_per_m2": 14.6, "asymmetry": 0.27, "isotope": "17O", "quadrupole_coupling_size_MHz": 9.02, "highest_NQR_line_MHz": 2.67}, "O4": {"Vzz_1e21_V_per_m2": 0.91, "asymmetry": 0.71, "isotope": "17O", "quadrupole_coupling_size_MHz": 0.562, "highest_NQR_line_MHz": 0.156}}}, "ground_state": {"method": "r²SCAN+rVV10", "program": "dft", "energy_above_hull_meV_per_atom": 0, "magnetic_order": "none"}, "notes_on_the_results": {"notes": ["By Löwdin's projections, I's p orbital along the axis of Vzz holds 1.16 electrons, and the two across it 0.83 each on average. These counts move charge from anions to cations, so they compare only between sites with like neighbours, and to about 0.03 electron. In our tests such counts followed large changes of a gradient, but not always those of about 10%.", "The remaining notes are on the crystal's structure and ground state.", "The ground state's band edges weren't searched for again with spin–orbit coupling, so its gap with that may be too wide."]}, "run_times": {"this_property": ["r²SCAN+rVV10 single point with electric field gradients (24 atoms, 144 k-points): 39 s on 16 vCPUs (Intel Xeon).", "r²SCAN+rVV10 single point (24 atoms, 144 k-points): 49 s on 16 vCPUs (Intel Xeon).", "Together these used 23 vCPU-minutes."]}}